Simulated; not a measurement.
{"formula": "Y2RuIr", "space_group": "Fm-3m", "property": "orbital make-up of the electronic states", "method": {"name": "r²SCAN, with Löwdin's projections of the states", "program": "our DFT code", "known_error": "In our tests on 61 crystals, our DFT code and VASP agreed within 0.05 eV on a centre and 1 point on a share nine times in ten, but another choice of orbitals often changes a share by 10 to 60% of itself, and typically moves a centre by 0.1 eV, or by 0.3 for an early metal's d and 0.7 for a metal's p."}, "notes": ["Our DFT code projects the states on free atoms' orbitals, made orthogonal by Löwdin's method, and our own script averages over energy, so counts and shares are approximate.", "A shell's centre is the mean energy of the middle 80% of its filled states, over all its element's atoms, and its marks are the means around their 10% and 90% points. Its count includes its share of the bonds, so a formally empty shell has one too.", "Energies are from the Fermi level, and states are counted down to −12 eV, or −17 for Y 4d. A shell may have gaps between its marks, so its centre is a mean and needn't be a level. Weight in a distant band can pull a mark far out, and the centre too.", "Densities of states are of both spins, and are converged to about 5%, except beside narrow peaks and in dips. Those at the Fermi level are averaged over about 0.1 eV, so beside a steep edge they take in its tail.", "The rest of the states lies in shells that aren't named, such as most elements' outer s, or in no orbital, as between the atoms. Most metals' empty p shells aren't projected on, so their neighbours' counts and shares take in part of that weight.", "The d shell of Y is wide enough to take in part of the neighbours' states, so its weight in the filled states and at the Fermi level can be too high.", "These states are calculated without spin–orbit coupling, which would split Ir 5d."], "values": {"filled_shells": {"Y 4d": {"electrons_per_atom": 2.1, "centre_eV": -2.19, "lower_mark_eV": -3.7, "upper_mark_eV": -0.6}, "Ru 4d": {"electrons_per_atom": 7.5, "centre_eV": -1.47, "lower_mark_eV": -3.0, "upper_mark_eV": -0.7}, "Ir 5d": {"electrons_per_atom": 8.1, "centre_eV": -2.37, "lower_mark_eV": -3.2, "upper_mark_eV": -1.0}}, "states_at_the_fermi_level_per_eV_per_atom": 0.45, "mean_states_per_eV_per_atom_in_ranges_from_the_fermi_level": {"−1.5 to 0 eV": 1.45, "−0.3 to 0 eV": 0.49, "0 to 0.3 eV": 0.38, "0 to 1.5 eV": 0.41}, "shares_at_the_fermi_level_percent": {"Y 4d": 35, "Ru 4d": 27, "Ir 5d": 14, "the rest": 24}, "states_at_the_fermi_level_per_eV_per_atom_of_its_element": {"Y 4d": 0.31, "Ru 4d": 0.48, "Ir 5d": 0.25}}, "structure": {"cell": {"a": 6.803}, "sites": [["Y", "8c", 0.25, 0.25, 0.25], ["Ru", "4a", 0, 0, 0], ["Ir", "4b", 0.5, 0.5, 0.5]], "relaxed_in": "r²SCAN", "starting_structure": "a calculated one from the Materials Project"}, "ground_state": {"method": "r²SCAN", "program": "our DFT code", "energy_above_hull_meV_per_atom": 31, "magnetic_order": "none"}, "notes_on_the_results": {"notes": ["Within 1.5 eV of the Fermi level the density of states, per eV and atom and averaged over about 0.1 eV, is highest (2.80) at −1.20 eV. It stays above half of that from −1.53 to −0.73 eV, which reaches beyond those 1.5 eV. Within 1.5 eV of the Fermi level it is lowest (0.21) at +0.55 eV."]}, "run_times": {"this_property": ["Our DFT code, r²SCAN single point with density of states (4 atoms, 9×9×9 k-mesh, 17×17×17 k-mesh for the density of states): 16 s on 4 vCPUs (Intel Xeon)."]}}